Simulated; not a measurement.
{"formula": "YPd2Zn2", "space_group": "I4/mmm", "property": "electric field gradients and quadrupole couplings", "method": {"name": "r²SCAN", "program": "our DFT code", "known_error": "In our tests on 74 crystals, 83 quadrupole couplings of various elements lay typically 10% from the measured ones, and within 25% four times in five, though small ones can be far off."}, "notes": ["The gradients are for atoms at rest. Vzz is the tensor's principal value of largest size. A coupling is the size of eQVzz/h, for the isotope's tabulated quadrupole moment Q (Stone, IAEA, INDC(NDS)-0833, 2021).", "The gradient at Pd is what is left of large parts that cancel. In our repeats of gradients over 0.3 × 10²¹ V/m² that passed our other checks, our DFT code's and VASP's sizes differed by over a quarter at 3 of 36 sites of Pd and 12 of 55 of Pt."], "caution": "Some of these results are doubtful; see the notes after them.", "structure": {"cell": {"a": 3.855, "c": 12.14}, "sites": [["Y", "2a", 0, 0, 0], ["Pd", "4e", 0, 0, 0.3895], ["Zn", "4d", 0, 0.5, 0.25]], "relaxed_in": "r²SCAN", "starting_structure": "a calculated one from the Alexandria database"}, "values": {"sites": {"Y": {"Vzz_1e21_V_per_m2": 8.19, "asymmetry": 0.0}, "Pd": {"Vzz_1e21_V_per_m2": -7.99, "asymmetry": 0.0, "isotope": "105Pd", "quadrupole_coupling_size_MHz": 127, "highest_NQR_line_MHz": 38.2}, "Zn": {"Vzz_1e21_V_per_m2": -1.39, "asymmetry": 0.0, "Vzz_axis": "along c", "isotope": "67Zn", "quadrupole_coupling_size_MHz": 4.11, "highest_NQR_line_MHz": 1.23}}}, "ground_state": {"method": "r²SCAN", "program": "our DFT code", "energy_above_hull_meV_per_atom": 82, "magnetic_order": "none"}, "notes_on_the_results": {"notes": ["At Y and Pd, a coarser mesh of k-points may change the gradient by up to a quarter, or by 0.04 × 10²¹ V/m² where it is small."]}, "run_times": {"this_property": ["Our DFT code, r²SCAN single point with electric field gradients, 2 runs (5 atoms): 22 s (2,304 k-points) and 37 s (4,608 k-points) on 4 vCPUs (Intel Xeon)."]}}